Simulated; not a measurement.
{"what": "The least recoil energy that knocks O off a surface, as in sputtering and in the ion step of plasma atomic layer etching", "surface": "a monolayer of MoS₂, then modified (S replaced by 2 O: 4 in the cell, or 2.9 per nm²)", "kick": "It's given to the O atom, along the outward normal.", "series": "Other records change the material, its ending, the modifier, its coverage, the kicked atoms or the angle.", "method": "Born–Oppenheimer molecular dynamics in plane-wave PAW DFT, with r²SCAN in VASP, a cutoff of 400 eV and no dipole correction. It has Γ alone, Gaussian smearing of 0.08 eV, whose free energy it follows, and the PAW files Mo, O and S.", "search": "The kicked atoms are given one common velocity, and the rest start still, at 0 K. Velocity Verlet moves them on VASP's forces, with no thermostat and a time step that keeps each move under about 0.1 Å. As bonds stretch, the electrons are solved again from spin-polarised starts, and a lower state is taken. A trial near the threshold then goes back to about where that state became the lower. The energy that it still gains is added to the outward motion of the kicked atoms and their ligands. A trial ends once the leading atom has turned back, or has come clear, with whatever it carries, by 2.5 Å more than the covalent radii's sum and at least 4 Å, or by 0.8 Å less once it's over the whole slab and pulled by under 0.2 eV/Å. One that does neither in 1.6 ps or 700 steps, or that nears the slab's next image, counts as not leaving. One that is clear counts as leaving if it has energy to spare. That is its kinetic energy along the normal, less the binding that remains and the numerical drift of the total energy, of which a hot molecule, or one with atoms that weren't kicked, is charged only its rise's share. The binding comes from the slab and the fragment calculated apart, each neutral and as it stands. Kicks are tried until one that takes it off and one that doesn't lie within 6%. That assumes that a stronger kick never does less, which can fail where the atom runs into others or can take them with it. Where that seemed likely, a weaker kick was tried too.", "limits": "This is one site and one direction, and counts only the first flight. What leaves is taken to be neutral, and the electrons stay in their lowest state that was found. Their total spin is free to change, which a real flight may be too quick for, and would then cost more. There are no vibrations, which would spread the threshold, and no spin–orbit coupling, which would lower it for a heavy open-shell atom. It isn't the ion energy at which sputtering begins, since an ion passes on only part of its energy, and that has to be turned outwards.", "check_against_measurements": "Three thresholds in r²SCAN were checked against electron-beam damage. A threshold's largest part is the energy to free an atom, which was checked by 24 elements' cohesive energies, without zero-point or spin–orbit terms. In r²SCAN those are a mean of 0.36 eV (6%) off, and the differences between elements 0.51 eV (25%), of which 94% have the right sign. The three thresholds meet the marks that were set beforehand, and those differences miss theirs, of 20%. Neither check has a surface of this sort, so it's unchecked.", "slab": "Mo₁₆O₈S₂₈, over 140 Å². The sheet has the bulk crystal's lattice, and hangs free. The modified layer is the lowest, in r²SCAN+rVV10 in our DFT code, of those that learned potentials proposed after 20,182 trial structures. A plasma leaves a layer that is less ordered, and often thicker. Its lattice is r²SCAN+rVV10's, from our DFT code. Its free atoms were relaxed in r²SCAN in VASP, to a largest force of 0.04 eV/Å.", "threshold_in_r²SCAN": {"eV": 7.14, "between_eV": [6.945, 7.327], "found": "as the middle of those two kicks, to within 2.7%", "the_O_leaves_just_above_it_as": "O", "ratio_to_the_frozen_removal_energy": 1.13}, "the_kicked_atoms": {"about": "In r²SCAN, before the kick. Bonds are judged by distance, up to 1.25 times the covalent radii's sum, but none is counted between a compound's cations, and only one for an H on a non-metal. Bader's charges scatter by about 0.1 e between like atoms.", "kicked_mass_Da": 16.0, "depth_of_the_O_under_the_highest_atom_Å": 0.0, "bonds_to_the_rest_Å": {"O–Mo": [1.69]}, "Bader_charges_e": {"the_kicked_O": -0.64, "mean_of_the_atoms_that_hold_it": {"Mo": 2.11}}, "the_slab's_gap_on_these_k_points_eV": 0.48, "the_slab's_moment_μB": 0.0}, "frozen_removal_energy": {"about": "The energy to take the kicked atoms far away with every atom frozen, theirs and the slab's, as single points on the r²SCAN structure. The slab and the free atoms are each neutral, and each the lowest that a few starting spins led to. The other methods start from r²SCAN's electronic states, and only rVV10 has long-range dispersion. Nothing relaxes, so it's more than a desorption energy.", "eV": {"r²SCAN": 6.32, "r²SCAN+rVV10": 6.38, "PBEsol": 7.33, "RPBE": 6.4, "HSE06": 5.66}, "the_methods": "agree that it costs energy", "spread_eV": 1.67, "spread_%_of_r²SCAN's": 26.5, "moments_in_r²SCAN_μB": {"free O": 2, "the slab that is left": 2.0}}, "trials_in_r²SCAN": [{"kick_eV": 6.945, "outcome": "the O turned back", "after_fs": 128, "steps_calculated": 52, "highest_rise_Å": 2.35, "drift_of_the_total_energy_%_of_the_kick": 1.1}, {"kick_eV": 7.327, "outcome": "O leaves", "after_fs": 69, "steps_calculated": 34, "highest_rise_Å": 2.74, "kinetic_energy_along_the_normal_eV": 0.35, "binding_that_remains_eV": 0.1, "spare_eV": 0.19, "drift_of_the_total_energy_%_of_the_kick": 0.9}, {"kick_eV": 9.142, "outcome": "O leaves", "after_fs": 42, "steps_calculated": 32, "highest_rise_Å": 2.81, "kinetic_energy_along_the_normal_eV": 2.42, "binding_that_remains_eV": 0.08, "spare_eV": 2.29, "drift_of_the_total_energy_%_of_the_kick": 0.7}], "the_slowest_flight_that_left": {"about": "In r²SCAN, after the kick of 7.327 eV. The rise, the kinetic energy and the pull are along the normal, for the centre of mass of the kicked atoms with any ligands that hung on them, less any that have broken away. Their moment is that within the PAW spheres, which hold only part of it.", "columns": ["fs", "rise_Å", "kinetic_energy_eV", "the_cell's_potential_energy_eV", "pull_back_eV_per_Å", "moment_μB"], "rows": [[6.16, 0.53, 4.66, 2.63, 5.67, 0.71], [14.32, 1.05, 2.47, 4.58, 3.16, 1.07], [25.3, 1.56, 1.28, 5.63, 1.66, 1.26], [39.79, 2.04, 0.69, 6.25, 0.84, 1.37], [60.45, 2.55, 0.4, 6.66, 0.29, 1.47]], "hardest_pull_eV_per_Å": 6.63, "at_a_rise_of_Å": 0.36, "as_O_comes_clear": {"angle_from_the_normal_deg": 35, "kinetic_energy_of_its_sideways_motion_eV": 0.17, "kinetic_energy_of_the_slab_eV": 0.17, "largest_move_of_an_atom_of_the_slab_Å": 0.33}}, "least_energy_of_a_particle_that_could_give_the_kick": {"about": "By the kinematics of one elastic head-on collision, from the r²SCAN threshold. They hold only for one direct hit from behind the atom, as by an electron that has crossed a thin foil, and aren't thresholds for a plasma's ions.", "an_ion_eV": {"He": 11.1, "Ne": 7.23, "Ar": 8.74, "Kr": 13.3, "Xe": 18.4}, "an_electron_keV": 49.6}, "tests_of_the_method": {"The frozen removal energy in r²SCAN on a shifted 2×2 mesh": {"eV": 6.31, "difference_eV": -0.01, "difference_%": -0.1}}, "structure": {"about": "In Å, with atoms counted from 0.", "cell": [[12.693, 0.0, 0.0], [-6.346, 10.992, 0.0], [0.0, 0.0, 19.3]], "symbols": ["S", "S", "S", "S", "S", "S", "S", "S", "S", "S", "S", "S", "S", "S", "S", "S", "Mo", "Mo", "Mo", "Mo", "Mo", "Mo", "Mo", "S", "Mo", "Mo", "Mo", "Mo", "Mo", "Mo", "S", "S", "S", "S", "S", "O", "S", "S", "S", "Mo", "S", "S", "Mo", "Mo", "O", "O", "O", "O", "O", "S", "O", "O"], "positions": [[1.613, 0.924, 2.03], [-0.036, 3.614, 1.807], [-1.642, 6.42, 1.818], [-3.148, 9.183, 2.039], [4.782, 0.924, 2.059], [3.188, 3.742, 2.019], [1.548, 6.396, 2.061], [0.088, 9.132, 2.046], [7.929, 0.899, 2.062], [6.333, 3.666, 2.051], [4.775, 6.444, 2.029], [3.212, 9.143, 2.077], [11.13, 0.893, 2.003], [9.488, 3.655, 1.937], [7.919, 6.458, 2.006], [6.351, 9.171, 2.049], [-0.012, 1.904, 3.509], [-1.581, 4.589, 3.397], [-3.121, 7.288, 3.517], [-4.747, 10.087, 3.601], [3.181, 1.886, 3.587], [1.409, 4.548, 3.457], [-1.531, 10.057, 3.599], [-3.112, 9.105, 5.125], [1.712, 10.056, 3.592], [0.012, 12.836, 3.624], [6.357, 7.332, 3.581], [4.771, 10.108, 3.586], [3.202, 12.853, 3.556], [1.615, 15.595, 3.553], [7.913, 11.995, 5.118], [0.009, 14.719, 5.127], [-4.697, 6.421, 5.114], [4.801, 11.986, 5.116], [11.106, 11.914, 5.155], [-1.609, 6.328, 4.547], [1.641, 11.911, 5.139], [3.274, 14.726, 5.078], [6.365, 9.18, 5.192], [-0.112, 7.19, 3.483], [1.279, 6.064, 6.491], [3.099, 3.811, 5.067], [4.069, 7.85, 5.828], [-1.556, 15.692, 3.56], [4.897, 6.402, 4.82], [0.069, 6.588, 7.05], [1.123, 6.114, 4.795], [3.264, 9.352, 4.86], [2.329, 7.233, 6.524], [0.093, 9.027, 5.089], [-0.081, 3.693, 4.547], [4.75, 8.08, 7.362]], "held_atoms": [], "kicked_atoms": [51], "direction_of_the_kick": [0, 0, 1], "moves_of_over_0.2_Å_by_the_end_of_the_trial_at_7.327_eV": {"Mo 42": [0.1, 0.07, 0.28], "O 48": [0.09, -0.03, 0.32], "O 51": [-0.84, -0.3, 2.74]}}, "run_times": ["r²SCAN relaxation in VASP (52 atoms): 2,535 s on 16 vCPUs (AMD EPYC).", "single point in VASP (r²SCAN), 6 runs (51 to 52 atoms): 133 to 549 s each on 16 vCPUs (AMD EPYC, Intel Xeon).", "single points of a free atom or molecule in VASP, in several spin states (r²SCAN) (1 atoms): 37 s on 16 vCPUs (AMD EPYC).", "a leg of a r²SCAN trajectory in VASP, 4 runs (52 atoms): 806 to 4,831 s each on 16 vCPUs (AMD EPYC, Intel Xeon).", "single points in VASP (r²SCAN, r²SCAN+rVV10, PBEsol, RPBE), 2 runs (51 to 52 atoms): 390 to 414 s each on 16 vCPUs (AMD EPYC).", "single points of a free atom or molecule in VASP, in several spin states (r²SCAN, r²SCAN+rVV10, PBEsol, RPBE) (1 atoms): 45 s on 16 vCPUs (AMD EPYC).", "r²SCAN single point in VASP, with Bader's charges by critic2 (52 atoms): 250 s on 16 vCPUs (AMD EPYC).", "single points in VASP (r²SCAN, HSE06), 2 runs (51 to 52 atoms): 874 to 1,324 s each on 16 vCPUs (AMD EPYC).", "single points of a free atom or molecule in VASP, in several spin states (r²SCAN, HSE06) (1 atoms): 55 s on 16 vCPUs (AMD EPYC)."]}